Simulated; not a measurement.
{"formula": "Hf3Ni4Bi4", "space_group": "I-42m", "property": "elastic stiffness", "method": {"name": "r²SCAN, from the stresses under strains of about 1% with the atoms relaxed, at 0 K", "program": "dft", "known_error": "In our tests of r²SCAN on semiconductors and insulators without moments, the bulk modulus was typically 6% from the measured one (167 crystals), and the shear modulus 4%, mostly too high (57)."}, "notes": ["The constants are the independent ones, in Voigt's notation, with x along a and y in the plane of a and b.", "The first three moduli are a polycrystal's, as Hill's means of Reuss's and Voigt's bounds, and they give the sound speeds and the Debye temperature. The hydrostatic bulk modulus is a single crystal's, in the limit of zero pressure. The minimum conductivity is Cahill's estimate of what vibrations alone would carry in the same solid fully disordered, at high temperature, and isn't the crystal's.", "An elastically stable crystal can still have unstable vibrations.", "The values leave out spin–orbit coupling.", "The remaining notes are on the crystal's structure and ground state.", "Without spin–orbit coupling, the gap in r²SCAN of a compound of Pb, Bi or Po can be far wider than the real one, as it is in PbTe and Bi₂Te₃."], "values": {"bulk_modulus_GPa": 108, "shear_modulus_GPa": 59.8, "young_modulus_GPa": 151, "poisson_ratio": 0.27, "elastically_stable": true, "elastic_constants_GPa": {"C11": 195, "C12": 65.5, "C13": 64.8, "C33": 189, "C44": 55.5, "C66": 60.9}, "density_g_per_cm3": 11.5, "hydrostatic_bulk_modulus_GPa": 108, "bulk_modulus_bounds_GPa": [108, 108], "shear_modulus_bounds_GPa": [59.7, 60.0], "universal_anisotropy_index": 0.02, "bulk_over_shear_modulus": 1.8, "young_moduli_along_x_y_z_GPa": [162, 162, 157], "linear_compressibilities_along_x_y_z_per_TPa": [3.05, 3.05, 3.2], "longitudinal_sound_speed_km_per_s": 4.04, "transverse_sound_speed_km_per_s": 2.28, "mean_sound_speed_km_per_s": 2.54, "debye_temperature_K": 273, "minimum_lattice_thermal_conductivity_W_per_m_K": 0.63}, "structure": {"cell": {"a": 6.18, "c": 12.161}, "sites": [["Hf", "2a", 0, 0, 0], ["Hf", "4d", 0, 0.5, 0.25], ["Ni", "8i", 0.2339, 0.2339, 0.1305], ["Bi", "4c", 0, 0.5, 0], ["Bi", "4e", 0, 0, 0.2686]], "relaxed_in": "r²SCAN", "starting_structure": "a calculated one from the Open Quantum Materials Database"}, "ground_state": {"method": "r²SCAN", "program": "dft", "energy_above_hull_meV_per_atom": 0, "magnetic_order": "none"}, "run_times": {"this_property": ["r²SCAN relaxation in a fixed cell for the elastic constants, 5 runs (11 atoms, 245 k-points): from 19 s (2 steps) to 50 s (4 steps) on 16 vCPUs (AMD EPYC), summing to 2.8 min."]}}